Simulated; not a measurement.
{"formula": "InSiSe", "space_group": "R-3m", "property": "relaxed structure and formation energy", "method": {"name": "r²SCAN+rVV10", "program": "dft", "known_error": "On layered crystals in our tests, it missed measured formation enthalpies by 0.08 eV per atom and volumes by 1.9% on average. Its competing phases and elements may have used any of our builds. Put on one zero, their energies agreed within 0.13 meV per atom in nine of ten, but about one magnetic run in fifty ended in another state."}, "notes": ["The hull is built from a list of measured and predicted phases of these elements, in the same method. Most of those were relaxed by a learned potential and then loosely by DFT, which in a few left the potential's cell as it was.", "The formation energy is relative to fcc In, diamond Si and trigonal Se.", "Our list of phases has no other structure of this formula, so none was compared.", "The gap in r²SCAN+rVV10 is typically 20 to 30% too narrow, by our tests."], "structure": {"cell": {"a": 3.942, "c": 35.045}, "sites": [["In", "6c", 0, 0, 0.2511], ["Si", "6c", 0, 0, 0.1772], ["Se", "6c", 0, 0, 0.3784]], "relaxed_in": "r²SCAN+rVV10", "before_relaxation": {"source": "a guess, made by putting other elements into a structure that a learned potential had relaxed, and scaling its cell", "space_group": "R-3m", "cell": {"a": 3.994, "c": 37.246}, "sites": [["In", "6c", 0, 0, 0.245], ["Si", "6c", 0, 0, 0.1775], ["Se", "6c", 0, 0, 0.3895]]}}, "values": {"formation_energy_eV_per_atom": -0.397, "energy_above_hull_meV_per_atom": 40, "cohesive_energy_eV_per_atom": 3.79, "band_gap_eV": 1.16, "gap_is_direct": true, "least_direct_gap_eV": 1.16, "density_g_per_cm3": 4.69, "volume_Å3_per_atom": 26.2, "magnetic_order": "none", "dimensions_of_bonding": 2, "is_polar": false, "nearest_neighbours_Å": {"Si–Si": 2.39, "In–Si": 2.59, "In–Se": 2.62}, "neighbours": {"In": "1 Si at 2.59 Å and 3 Se at 2.62 Å [InSiSe₃ tetrahedron, angles 97 to 120°]", "Si": "3 Si at 2.39 Å and 1 In at 2.59 Å", "Se": "3 In at 2.62 Å [SeIn₃ trigonal pyramid]"}, "shortest_distances_of_other_pairs_Å": {"In–In": 3.94}, "lowest_mixture_of_other_formulas": [{"formula": "InSe", "space_group": "R3m", "share_of_atoms": 0.667, "formation_energy_eV_per_atom": -0.654, "structure_is_from": "the Materials Project"}, {"formula": "Si", "share_of_atoms": 0.333}], "energy_above_that_mixture_meV_per_atom": 40}, "notes_on_the_results": {"notes": ["DFT reaches this structure both by itself and after a learned potential has taken the relaxation's first steps. No distortion of lower symmetry was looked for, except any that an order of spins or orbitals brings, so the crystal may be unstable against one.", "Through its 3 Se, In shares corners with 6 In (In–Se–In 97°). That count leaves out Si.", "The strongest bonds, judged by their lengths, form layers, and the shortest contact between those is Se–Se at 3.89 Å.", "No moments survive from a start with parallel spins.", "The band gap is direct, at the zone-boundary point k = (0, 0, 1.5). Here k is in the reciprocal axes of the conventional cell."]}, "run_times": {"relaxation_and_ground_state": ["The learned potential PET-MAD, first guess at the structure, which DFT may not use (6 atoms): 12 s on 4 vCPUs (Intel Xeon).", "r²SCAN+rVV10 single point, 2 runs (6 atoms, spin-polarised): 7 s (64 k-points) and 8 s (100 k-points) on 4 vCPUs (AMD EPYC).", "r²SCAN+rVV10 relaxation, 3 runs (6 atoms): from 6 s (49 k-points, 2 steps) to 12 s (100 k-points, 7 steps) on 4 vCPUs (AMD EPYC), summing to 28 s.", "r²SCAN+rVV10 relaxation (6 atoms, 338 k-points, 2 steps): 5 s on 16 vCPUs (AMD EPYC).", "r²SCAN+rVV10 single point with band energies, 3 runs (6 atoms, 100 k-points): from 4 s (bands at 22 k-points) to 8 s (bands at 59 k-points) on 4 vCPUs (AMD EPYC), summing to 19 s.", "Together these used 6.3 vCPU-minutes."]}}